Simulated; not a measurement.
{"formula": "GdCm(PO4)2", "space_group": "I-4m2", "property": "band gap", "method": {"name": "HSE06, without phonons or spin–orbit coupling", "program": "dft", "known_error": "We have no test on such magnets, and in our tests on four magnetic dioxides of actinides HSE06 missed the measured gap by 0.3 eV on average."}, "notes": ["The least direct gap is taken within one spin.", "HSE06 with spin–orbit coupling isn't set up here for magnets.", "Coordinates of k are in the reciprocal axes of the conventional cell.", "The remaining notes are on the crystal's structure and ground state.", "Nearly all the compounds of Cm from which the hull is built are copies of like elements' compounds, so a missing competing phase is likelier than usual.", "r²SCAN can choose the wrong magnetic order, or give one to a crystal that really has none."], "values": {"band_gap_eV": 7.02, "gap_type": "between opposite spins", "valence_top_at": "zone-boundary point k = (0.5, 0.5, 0)", "conduction_bottom_at": "zone-boundary point k = (0.5, 0.5, 0)", "least_direct_gap_eV": 7.27, "least_direct_gap_at": "Γ", "band_gap_with_spin_orbit_eV": null}, "structure": {"cell": {"a": 7.032, "c": 6.153}, "sites": [["Gd", "2a", 0, 0, 0], ["Cm", "2c", 0, 0.5, 0.25], ["P", "2b", 0, 0, 0.5], ["P", "2d", 0, 0.5, 0.75], ["O", "8i", 0.1713, 0, 0.6564], ["O", "8i", 0.3263, 0, 0.0964]], "relaxed_in": "r²SCAN", "starting_structure": "a guess, made by putting other elements into another crystal's structure, with its cell estimated from like compounds, by learned potentials and a fit to DFT's volumes"}, "ground_state": {"method": "r²SCAN", "program": "dft", "energy_above_hull_meV_per_atom": 7, "band_gap_eV": 4.17, "magnetic_order": "ferrimagnetic"}, "notes_on_the_results": {"notes": ["The valence top is in the spin of the negative moments, and the conduction bottom in the other."]}, "run_times": {"this_property": ["HSE06 single point with band energies (12 atoms, 32 k-points, bands at 1 k-point, spin-polarised): 54 s on 16 vCPUs (Intel Xeon)."]}}